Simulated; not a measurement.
{"formula": "KHg2AlBr4", "space_group": "P1", "property": "electric field gradients and quadrupole couplings", "method": {"name": "r²SCAN+rVV10", "program": "dft", "known_error": "These runs use's own PAW data, which differ from the ground state's."}, "notes": ["The gradients are for atoms at rest. Vzz is the tensor's principal value of largest size. A coupling is the size of eQVzz/h, for the isotope's tabulated quadrupole moment Q (Stone, IAEA, INDC(NDS)-0833, 2021). A site's number counts its element's sites in the structure's order.", "Spin–orbit coupling is left out, which can move the gradients at and beside Hg. In our tests it moved some heavy elements' by next to nothing, and Bi's in Bi₂Se₃ by over half.", "The remaining notes are on the crystal's structure and ground state.", "The gap of a halide in r²SCAN+rVV10 is typically 25 to 35% too narrow, by our tests.", "With spin–orbit coupling a gap in r²SCAN+rVV10 is usually too narrow, so it needn't be nearer the real one than the gap without."], "caution": "The crystal's structure or ground state is in some doubt; see the notes after the results.", "values": {"sites": {"K": {"Vzz_1e21_V_per_m2": -0.79, "asymmetry": 0.55, "isotope": "39K", "quadrupole_coupling_size_MHz": 1.15, "highest_NQR_line_MHz": 0.604}, "Hg1": {"Vzz_1e21_V_per_m2": -10.5, "asymmetry": 0.37, "Vzz_axis": "towards a neighbouring Hg", "isotope": "201Hg", "quadrupole_coupling_size_MHz": 98.7, "highest_NQR_line_MHz": 50.5}, "Hg2": {"Vzz_1e21_V_per_m2": -11.8, "asymmetry": 0.2, "Vzz_axis": "towards a neighbouring Hg", "isotope": "201Hg", "quadrupole_coupling_size_MHz": 111, "highest_NQR_line_MHz": 55.7}, "Al": {"Vzz_1e21_V_per_m2": 0.47, "asymmetry": 0.71, "isotope": "27Al", "quadrupole_coupling_size_MHz": 1.67, "highest_NQR_line_MHz": 0.465}, "Br1": {"Vzz_1e21_V_per_m2": 25.0, "asymmetry": 0.3, "isotope": "79Br", "quadrupole_coupling_size_MHz": 186, "highest_NQR_line_MHz": 94.6}, "Br2": {"Vzz_1e21_V_per_m2": 27.0, "asymmetry": 0.12, "isotope": "79Br", "quadrupole_coupling_size_MHz": 201, "highest_NQR_line_MHz": 101}, "Br3": {"Vzz_1e21_V_per_m2": 23.5, "asymmetry": 0.15, "isotope": "79Br", "quadrupole_coupling_size_MHz": 176, "highest_NQR_line_MHz": 88.2}, "Br4": {"Vzz_1e21_V_per_m2": 28.2, "asymmetry": 0.08, "isotope": "79Br", "quadrupole_coupling_size_MHz": 210, "highest_NQR_line_MHz": 105}}}, "structure": {"cell": {"a": 6.401, "b": 6.896, "c": 7.123, "alpha": 72.3, "beta": 64.04, "gamma": 84.83}, "sites": [["K", "1a", 0, 0, 0], ["Hg", "1a", 0.4173, 0.2178, 0.4839], ["Hg", "1a", 0.9559, 0.216, 0.4036], ["Al", "1a", 0.6429, 0.5521, 0.8387], ["Br", "1a", 0.0053, 0.5774, 0.8279], ["Br", "1a", 0.3743, 0.6834, 0.1072], ["Br", "1a", 0.5393, 0.2076, 0.9454], ["Br", "1a", 0.6512, 0.7003, 0.499]], "relaxed_in": "r²SCAN+rVV10", "starting_structure": "a calculated one from the Alexandria database"}, "ground_state": {"method": "r²SCAN+rVV10", "program": "dft", "energy_above_hull_meV_per_atom": 111, "magnetic_order": "none"}, "notes_on_the_results": {"notes": ["We haven't compared a gradient at Hg1 and Hg2 with measurement, so the known error doesn't cover it.", "The remaining notes are on the crystal's structure and ground state.", "The crystal's relaxation moved far from the starting structure."]}, "run_times": {"this_property": ["r²SCAN+rVV10 single point with electric field gradients (8 atoms, 180 k-points): 1.9 min on 4 vCPUs (Intel Xeon)."]}}